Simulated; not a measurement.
{"formula": "MoO3", "space_group": "Pna2_1", "property": "point defect", "of": {"defect": "V on Mo's site"}, "method": {"name": "DD-RSH-CAM supercell at one k-point, with the atoms held where r²SCAN left them after a search in PBEsol, and corrected for its size", "program": "VASP 6.6.1, with our DFT code for the band gap and the permittivities, and pydefect 0.10.1 for the correction", "known_error": "Only four levels of V to Ni in semiconductors were checked, which were 0.5 eV from measured ones on average and up to 1.2."}, "notes": ["Charges from +3 to −1 were calculated, in a supercell of 64 atoms whose images lie 10.6 Å apart. There, at one mean-value k-point, away from Γ, VASP relaxed 23 defect structures with PBEsol, and then, with r²SCAN, the best at each charge that the defect held. A relaxation stops, often at its first step in the second functional, once it is predicted to gain under 4 meV more in the first or 8 meV in the second, and that gain is counted. One that runs out of steps may have up to 50 meV left. The size correction (after Kumagai and Oba) uses a static permittivity of 10 to 125 by axis.", "VASP then ran DD-RSH-CAM on six of the defect's structures and on the perfect cell, with the atoms held. Those are the states that were stable in r²SCAN or might become so, with any other spin that lay lowest in PBEsol but that neither of the two could hold, and the hybrid hasn't tested any other charge. The valence-band top is the perfect cell's highest level, moved by r²SCAN's step from its k-point to the true top, and the gap of 3.9 eV is DD-RSH-CAM's by our DFT code. DD-RSH-CAM's share of exact exchange falls from 100% at short range to 19% at long range, which is the inverse of the crystal's electronic permittivity, and is half way between at 0.4 Å. Where a band edge is made of d levels whose shell isn't full, DD-RSH-CAM's gap can be far too wide: by 1 to 3 eV in the monoxides from MnO to NiO (Liu et al., 2020, J. Phys.: Condens. Matter 32, 015502). In our tests it is 0.7 eV too wide in TiO₂, whose shell is empty, and in LiCoO₂, whose cobalt has no moment, it is 6.5 eV where HSE06 gives 4.2.", "Where V has a partly filled d or f shell, its levels are less sure, since its structures and spins come from semilocal functionals, and a hybrid too can misplace such a shell.", "Only the nearest neighbours are listed, so longer bonds may be left out.", "The remaining notes are on the crystal's structure and ground state.", "The gap in r²SCAN is typically 20 to 30% too narrow, by our tests."], "caution": "Some of these results are doubtful; see the notes after them.", "values": {"host_band_gap_eV": 3.9, "stable_charges": null, "transition_levels": [{"charges": "+2/-1", "above_valence_band_eV": null, "below_conduction_band_eV": null}]}, "structure": {"cell": {"a": 5.587, "b": 5.423, "c": 7.163}, "sites": [["Mo", "4a", 0.0834, 0.006, 0], ["O", "4a", 0.0083, 0.9309, 0.2479], ["O", "4a", 0.1987, 0.2867, 0.4594], ["O", "4a", 0.2488, 0.271, 0.0362]], "relaxed_in": "r²SCAN", "starting_structure": "a calculated one from the Materials Project"}, "ground_state": {"method": "r²SCAN", "program": "our DFT code", "energy_above_hull_meV_per_atom": 0, "magnetic_order": "none"}, "notes_on_the_results": {"notes": ["The study in r²SCAN has these doubts. The closed shell at a charge of +1 came out unstable beside a stable open one, from whose structure it wasn't started. So a lower form or spin of it may have been missed, and its energy and levels aren't settled. That charge may be the lowest in mid-gap, so the energy there isn't settled. The hybrid ran only on its structures, so a level beside a charge of +1 isn't settled here either.", "As the Fermi level rises through the gap, the defect's charge seems to go from +2 to −1. (+2/−1) isn't settled, and came out 2.31 eV above the valence-band top and 1.60 eV below the conduction-band bottom. It takes more than one electron at once (negative U), and there the charge +1 lies 0.64 eV higher and 0 lies 0.18 eV higher.", "Counting from the valence-band top, the study from r²SCAN's energies, in HSE06's gap of 3.1 eV, has (+3/+2) at 0.07 eV; (+2/−1) at 1.42 eV. That puts (+3/+2) 3.01 eV and (+2/−1) 1.66 eV below HSE06's conduction-band bottom. Not all of that study's levels are settled.", "At a charge of −1, it has 4 O at 1.66 to 1.91 Å, where Mo had 4 O at 1.73 to 1.91 Å. At a charge of +2, with one unpaired electron and 87% of the atoms' spin on two O, it has 6 O at 1.71 to 2.08 Å, where Mo had 4 O at 1.73 to 1.91 Å, and lies 0.8 Å off the site, and one O atom has moved 1.1 Å off its site, and two O have formed a bond of 1.32 Å.", "At a charge of +3, DD-RSH-CAM leaves a force of 3.0 eV/Å, net of any in the perfect cell, on an atom of a localised state that misses being stable by 0.03 eV, so that state might gain up to some tenths of an eV by relaxing.", "The remaining notes are on the crystal's structure and ground state.", "The crystal's relaxation began in space group Pc with 16 atoms in the primitive cell, and ended within 0.03 Å of the higher symmetry of space group Pna2_1."]}, "run_times": {"this_property": ["Our DFT code, r²SCAN DFPT permittivity and Born charges with their ground state (16 atoms, 72 k-points, further k-points of its own for the field's response): 19 s on 16 vCPUs (AMD EPYC).", "Our DFT code, RPA@r²SCAN dielectric matrix at one q-point with its ground state (16 atoms, 2 k-points, 905 empty bands, 150 eV screening cutoff): 15 s on 16 vCPUs (AMD EPYC).", "Our DFT code, DD-RSH-CAM single point (16 atoms, 54 k-points): 59 s on 16 vCPUs (AMD EPYC).", "Our DFT code, DD-RSH-CAM's screened stand-in single point with band energies (16 atoms, 54 k-points, bands at 3 k-points): 92 s on 16 vCPUs (AMD EPYC).", "Our DFT code, r²SCAN single point (16 atoms, 48 k-points): 7 s on 4 vCPUs (AMD EPYC).", "Our DFT code, HSE06 single point with band energies (16 atoms, 54 k-points, bands at 3 k-points): 83 s on 16 vCPUs (AMD EPYC).", "Our DFT code, r²SCAN single point with band energies (16 atoms, 96 k-points, bands at 4 k-points): 16 s on 4 vCPUs (AMD EPYC).", "Our DFT code, r²SCAN DFPT Γ-point phonons, permittivity and Born charges with their ground state (16 atoms, 72 k-points, further k-points of its own for the field's response): 53 s on 16 vCPUs (AMD EPYC).", "Our DFT code, r²SCAN DFPT Γ-point phonons with their ground state (16 atoms, 280 k-points): 2.0 min on 16 vCPUs (AMD EPYC).", "pydefect, finite-size charge corrections, 36 runs: 2 to 3 s each on 4 vCPUs (AMD EPYC), summing to 96 s.", "Its runs, timed or not, include those on the perfect crystal, and the semilocal search for the defect's structures."]}}